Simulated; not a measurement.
{"series": "The slip by 1/2[1 1 -1] on (1 1 2) in bcc crystals", "what_changes": "the crystal", "about": "These values are gathered from the members' own records, and the series may have further members that aren't given here. A pair of members is compared in the methods that have both. The methods disagree on it if two put it in opposite orders, each by more than any stated margin, and it's otherwise too close to tell if one is within that margin. Signs are counted likewise. A percentage is null where the mean size is within the margin. Agreement between methods doesn't show that they're right.", "quantities": [{"quantity": "the highest energy on the straight path, in mJ/m²", "methods_and_checks": [{"for": ["V", "Nb", "Mo", "Ta", "W"], "about": "r²SCAN relaxed a member in the DFT code, with plane waves and PAW, and any other functional is a single point on that structure, scaled to its own volume but for HSE06 and TASK. The energy of slip hasn't been checked against measurements."}, {"for": ["Fe"], "about": "The energy of slip hasn't been checked against measurements."}], "members": [{"member": "V", "note": "For 10 of the structures r²SCAN's search found a state with moments on most atoms of an element, of up to 1.1 μB, and up to 10.7 meV an atom lower. The host isn't a magnet, so that was taken as the functional's error, and the state without spin is given.", "r2SCAN": 827.0, "PBEsol": 856.0, "RPBE": 770.0, "LDA": 868.0}, {"member": "Fe"}, {"member": "Nb", "r2SCAN": 791.0, "PBEsol": 833.0, "RPBE": 746.0, "LDA": 851.0}, {"member": "Mo", "r2SCAN": 1591.0, "PBEsol": 1525.0, "RPBE": 1405.0, "LDA": 1526.0}, {"member": "Ta", "r2SCAN": 894.0, "PBEsol": 889.0, "RPBE": 810.0, "LDA": 895.0}, {"member": "W", "r2SCAN": 2019.0, "PBEsol": 1896.0, "RPBE": 1768.0, "LDA": 1891.0}]}]}